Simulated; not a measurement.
{"formula": "AgAsSe2", "space_group": "R-3m", "property": "relaxed structure and ground state", "method": {"name": "RPBE", "program": "dft", "in_general": "The crystal is relaxed with density functional theory in a plane-wave PAW code, using RPBE, a GGA functional, with spin. DFT starts from a learned potential's guess (PET-MAD or PET-OMat) where that lies near the starting structure, and from the starting structure too where the guess goes far. A few collinear magnetic orders are tried wherever a moment survives, and the relaxation keeps the starting symmetry unless such an order lowers it. All this is at 0 K, for perfectly ordered crystals, without zero-point energy, spin–orbit coupling, a Hubbard U or long-range dispersion forces."}, "values": {"volume_Å3_per_atom": 22.68, "density_g_per_cm3": 6.24, "formation_energy_eV_per_atom": 0.01, "band_gap_eV": 0.0, "magnetic_order": "none"}, "structure": {"cell": {"a": 3.953, "c": 20.108}, "sites": [["Ag", "3a", 0, 0, 0], ["As", "3b", 0, 0, 0.5], ["Se", "6c", 0, 0, 0.2442]], "relaxed_in": "RPBE", "starting_structure": "a measured one from the Crystallography Open Database", "before_relaxation": {"space_group": "R-3m", "cell": {"a": 3.915, "c": 20.376}, "sites": [["Ag", "3a", 0, 0, 0], ["As", "3b", 0, 0, 0.5], ["Se", "6c", 0, 0, 0.24]]}}, "measured": ["Measured at an unlisted temperature: a = 3.915 Å and c = 20.376 Å (Izvestiya Vysshikh Uchebnykh Zavedenii, Khimiya i Khimicheskaya Tekhnologiya 28, 7, 1985; COD 1509200). The relaxed volume is 0.6% larger. In the measured cell, the relaxed fractional coordinates put every atom within 0.09 Å of its measured place."], "notes_on_the_results": {"notes": ["Relaxed AgAsSe₂: space group R-3m, 4 atoms in the primitive cell, 22.68 Å³ per atom, 6.24 g/cm³", "Neighbours: Ag has 6 Se at 2.90 Å [AgSe₆ octahedron, angles 86 to 94°]. As has 6 Se at 2.76 Å [AsSe₆ octahedron]. Se has 3 As at 2.76 Å and 3 Ag at 2.90 Å. The shortest Ag–Ag distance is 3.95 Å.", "Formation energy: 0.010 eV per atom, from fcc Ag (space group Fm-3m), grey As (space group R-3m) and trigonal Se (space group P3_121).", "Magnetism: no moments. No lower state came from starting with parallel spins.", "Band gap (RPBE): none, or under 0.05 eV, as the valence and conduction bands touch or nearly do. The density of states at the Fermi level, averaged over about 0.1 eV, is 0.03 per eV per atom."]}, "run_times": {"this_calculation": ["RPBE single point, 4 runs (4 atoms): from 2 s (392 k-points, light settings) to 7 s (392 k-points, spin-polarised, light settings) on 4 vCPUs, summing to 19 s.", "RPBE relaxation (4 atoms, 500 k-points, 8 steps): 28 s on 4 vCPUs (Intel Xeon).", "RPBE relaxation (4 atoms, 2,704 k-points, 5 steps): 17 s on 16 vCPUs (AMD EPYC).", "RPBE single point with band energies, 4 runs (4 atoms, 500 k-points): from 5 s (bands at 26 k-points) to 38 s (bands at 838 k-points) on 4 vCPUs, summing to 54 s.", "Together these used 11 vCPU-minutes."]}}